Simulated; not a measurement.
{"formula": "SrCuMg30O32", "space_group": "P4/mmm", "property": "relaxed structure and formation energy", "method": {"name": "r²SCAN", "program": "dft", "known_error": "On oxides and halides in our tests, it missed measured formation enthalpies by 0.07 eV per atom and volumes by 1% on average. Its competing phases and elements may have used any of our builds. Put on one zero, their energies agreed within 0.13 meV per atom in nine of ten, but about one magnetic run in fifty ended in another state."}, "notes": ["A learned potential took the relaxation's first steps, and DFT finished it. No distortion of lower symmetry was looked for, except any that an order of spins or orbitals brings, so the crystal may be unstable against one.", "The hull is built from a list of measured and predicted phases of these elements, in the same method. Most of those were relaxed by a learned potential and then loosely by DFT, which in a few left the potential's cell as it was.", "In our tests the cohesive energies of 22 transition metals missed by 0.4 eV per atom on average, and a compound carries its elements' errors in proportion.", "A label such as Mg1 counts that element's sites, in the structure's order.", "The formation energy is relative to fcc Sr (ferromagnetic in r²SCAN, unlike the real metal; the moments lower that metal by about 8 meV per Sr atom), fcc Cu, hcp Mg and O₂ molecules.", "Our list of phases has no other structure of this formula, so none was compared.", "The relaxed crystal is itself among the listed phases, one from the Materials Project.", "r²SCAN can choose the wrong magnetic order, or give one to a crystal that really has none."], "caution": "Some of these results are doubtful; see the notes after them.", "structure": {"cell": {"a": 8.521, "c": 8.443}, "sites": [["Sr", "1a", 0, 0, 0], ["Cu", "1b", 0, 0, 0.5], ["Mg", "1c", 0.5, 0.5, 0], ["Mg", "1d", 0.5, 0.5, 0.5], ["Mg", "2e", 0, 0.5, 0.5], ["Mg", "2f", 0, 0.5, 0], ["Mg", "4j", 0.2552, 0.2552, 0], ["Mg", "4k", 0.2498, 0.2498, 0.5], ["Mg", "8s", 0.2565, 0, 0.2561], ["Mg", "8t", 0.2507, 0.5, 0.2509], ["O", "2g", 0, 0, 0.2744], ["O", "2h", 0.5, 0.5, 0.2506], ["O", "4i", 0, 0.5, 0.2525], ["O", "4l", 0.2698, 0, 0], ["O", "4m", 0.2604, 0, 0.5], ["O", "4n", 0.2538, 0.5, 0], ["O", "4o", 0.2517, 0.5, 0.5], ["O", "8r", 0.2494, 0.2494, 0.2498]], "relaxed_in": "r²SCAN", "before_relaxation": {"source": "a calculated one from the Materials Project", "space_group": "P4/mmm", "cell": {"a": 8.628, "c": 8.533}, "sites": [["Sr", "1a", 0, 0, 0], ["Cu", "1b", 0, 0, 0.5], ["Mg", "1c", 0.5, 0.5, 0], ["Mg", "1d", 0.5, 0.5, 0.5], ["Mg", "2e", 0, 0.5, 0.5], ["Mg", "2f", 0, 0.5, 0], ["Mg", "4j", 0.255, 0.255, 0], ["Mg", "4k", 0.2495, 0.2495, 0.5], ["Mg", "8s", 0.2564, 0, 0.2561], ["Mg", "8t", 0.2505, 0.5, 0.2508], ["O", "2g", 0, 0, 0.2739], ["O", "2h", 0.5, 0.5, 0.2505], ["O", "4i", 0, 0.5, 0.2524], ["O", "4l", 0.2693, 0, 0], ["O", "4m", 0.261, 0, 0.5], ["O", "4n", 0.2536, 0.5, 0], ["O", "4o", 0.2516, 0.5, 0.5], ["O", "8r", 0.249, 0.249, 0.2496]]}}, "values": {"formation_energy_eV_per_atom": -2.858, "energy_above_hull_meV_per_atom": 50, "cohesive_energy_eV_per_atom": 5.17, "band_gap_eV": 1.39, "density_g_per_cm3": 3.77, "volume_Å3_per_atom": 9.58, "magnetic_order": "antiferromagnetic", "kind_of_order_is_decided_in_this_method": true, "net_moment_μB_per_formula_unit": 0.0, "dimensions_of_bonding": 3, "is_polar": false, "nearest_neighbours_Å": {"Cu–O": 1.9, "Mg–O": 1.96, "Sr–O": 2.3}, "neighbours": {"Sr": "6 O (4 at 2.30 and 2 at 2.32 Å) [SrO₆ octahedron]", "Cu": "6 O (2 at 1.90 and 4 at 2.22 Å, the nearest two 180° apart) [CuO₆ octahedron, uneven bonds]", "Mg1, Mg2 and Mg3": "6 O at 2.04 to 2.14 Å [MgO₆ octahedron]", "Mg4": "6 O (2 at 1.96, 2 at 2.13 and 2 at 2.16 Å) [MgO₆ octahedron, uneven bonds]", "Mg5, Mg6, Mg7 and Mg8": "6 O at 2.06 to 2.19 Å [MgO₆ octahedron, angles 86 to 97°]", "O1": "1 Cu at 1.90 Å, 4 Mg at 2.19 Å and 1 Sr at 2.32 Å", "O2, O3, O6, O7 and O8": "6 Mg at 2.07 to 2.16 Å", "O4": "5 Mg (1 at 1.96, 2 at 2.16 and 2 at 2.18 Å) and 1 Sr at 2.30 Å", "O5": "5 Mg (1 at 2.04, 2 at 2.06 and 2 at 2.13 Å) and 1 Cu at 2.22 Å"}, "shortest_distances_of_other_pairs_Å": {"Mg–Mg": 2.92, "Cu–Mg": 3.0, "Sr–Mg": 3.07}, "lowest_mixture_of_other_formulas": [{"formula": "MgO", "space_group": "Fm-3m", "share_of_atoms": 0.938, "formation_energy_eV_per_atom": -2.973, "structure_is_from": "the Materials Project"}, {"formula": "SrCuO2", "space_group": "Cmcm", "share_of_atoms": 0.062, "formation_energy_eV_per_atom": -1.941, "structure_is_from": "the Materials Project"}], "energy_above_that_mixture_meV_per_atom": 50}, "notes_on_the_results": {"notes": ["Through its 6 O, Sr shares edges with 12 Mg, and corners with 2 Cu and 4 Mg. Through its 6 O, Cu shares edges with 12 Mg, and corners with 2 Sr and 4 Mg. Through its 6 O, each Mg shares edges with 0 to 1 Sr, 0 to 1 Cu and 10 to 12 Mg, and corners with 0 to 2 Sr, 0 to 2 Cu and 4 to 6 Mg (Mg–O–Mg 172 to 180°).", "Whether the band gap is direct is left open, since the calculated cell, of 128 atoms, is nearly 64 copies of a smaller one, whose bands it folds together.", "Without a U, the gap in r²SCAN of a compound with moments on an open d shell can be several times too narrow."]}, "run_times": {"relaxation_and_ground_state": ["The learned potential PET-MAD, first guess at the structure, which DFT may not use (64 atoms): 11 s on 4 vCPUs (Intel Xeon).", "r²SCAN single point, 11 runs (spin-polarised): from 8 s (64 atoms, 3×3×3 k-mesh, light settings) to 2.7 min (128 atoms, 54 k-points) on 16 vCPUs, summing to 6.4 min.", "r²SCAN single point (64 atoms, 3×3×3 k-mesh, light settings): 40 s on 4 vCPUs (Intel Xeon).", "r²SCAN relaxation (64 atoms, 3×3×3 k-mesh, spin-polarised, 6 steps): 59 s on 16 vCPUs (Intel Xeon).", "r²SCAN single point with band energies, 2 runs (128 atoms, 54 k-points, spin-polarised): 1.9 min (bands at 25 k-points) and 3.2 min (bands at 19 k-points) on 16 vCPUs.", "Together these used 3.4 vCPU-hours."]}}